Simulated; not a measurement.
{"formula": "Ag3CuS2", "space_group": "I4_1/a", "property": "phonon spectrum", "method": {"name": "harmonic phonons by finite displacements in r²SCAN", "program": "The DFT code for the forces and phonopy 4.13 for the interpolation, with our own scripts for the force constants and sums", "known_error": "In our tests of r²SCAN on insulators without moments, the highest optical frequency at Γ, without any longitudinal shift, was typically 1.3% from the measured one (91 crystals) and the entropy at 298 K 1.2% (62), with nine in ten within about 6 and 4%, but one soft polar mode was 30% too low."}, "notes": ["The force constants are from frozen waves at 4 distinct wavevectors, on a superlattice that is at least 16 Å across.", "The LO–TO splitting is from Born charges and ε∞ found by perturbation theory with r²SCAN.", "The optical frequencies at Γ are without the shift of the longitudinal modes.", "The sums over the modes are given whether or not the crystal survives to each temperature, and leave out anharmonicity and thermal expansion.", "An instability between the calculated wavevectors could be missed, as could a weak one to a uniform strain.", "The Debye temperature is that of a Debye spectrum with the same mean frequency, and can lie far from the usual one, which rests on the sound waves.", "The dispersion's lines are in the reciprocal axes of the conventional cell, and run from Γ up to the wave that doubles the primitive cell. A point with * is interpolated, which is least sure for the lowest branches, and can make a real mode imaginary. At ζ = 0 the longitudinal modes have their shift for that direction.", "Wavevectors q are in the reciprocal axes of the conventional cell.", "The remaining notes are on the crystal's structure and ground state.", "r²SCAN puts Cu's and Ag's filled d levels too high, so such a compound's gap is typically 0.6 to 1.1 eV too narrow, and can close."], "caution": "Some of these results are doubtful; see the notes after them.", "values": {"has_imaginary_modes": null, "highest_frequency_cm-1": 381, "optical_frequencies_at_gamma_cm-1": [2, 21, 21, 25, 27, 27, 32, 35, 38, 38, 40, 40, 45, 47, 47, 48, 48, 48, 51, 52, 52, 59, 60, 60, 64, 64, 65, 67, 67, 76, 78, 83, 89, 90, 95, 102, 102, 105, 105, 119, 125, 137, 137, 142, 142, 192, 207, 207, 213, 213, 213, 213, 234, 243, 257, 259, 259, 270, 285, 285, 294, 300, 301, 309, 314, 374, 374, 376, 376], "highest_longitudinal_frequency_at_gamma_cm-1": 380, "frequencies_at_zone_boundary_cm-1": {"q = (1/2, 1/2, 0)": [12, 12, 23, 23, 25, 25, 29, 29, 33, 33, 36, 36, 39, 39, 44, 44, 48, 48, 51, 51, 54, 54, 59, 59, 60, 60, 63, 63, 68, 68, 69, 69, 76, 76, 83, 83, 89, 89, 99, 99, 111, 111, 115, 115, 141, 141, 142, 142, 205, 205, 212, 212, 216, 216, 233, 233, 255, 255, 261, 261, 279, 279, 293, 293, 300, 300, 306, 306, 373, 373, 380, 380], "q = (1/2, 0, 1/2)": [16, 20, 21, 23, 24, 25, 29, 31, 32, 33, 35, 35, 39, 40, 40, 41, 41, 47, 48, 52, 53, 54, 56, 57, 58, 59, 62, 63, 66, 70, 71, 73, 76, 76, 83, 85, 88, 92, 96, 100, 108, 112, 116, 118, 138, 140, 142, 143, 198, 208, 209, 212, 216, 221, 224, 235, 251, 257, 258, 267, 280, 285, 288, 292, 299, 302, 307, 308, 375, 375, 376, 378], "q = (0, 0, 1)": [17, 17, 25, 25, 27, 27, 29, 29, 30, 30, 33, 33, 36, 36, 40, 40, 40, 40, 47, 47, 53, 53, 59, 59, 60, 60, 64, 64, 65, 65, 68, 68, 78, 78, 86, 86, 89, 89, 106, 106, 115, 115, 116, 116, 138, 138, 140, 140, 202, 202, 209, 209, 223, 223, 234, 234, 256, 256, 265, 265, 284, 284, 290, 290, 301, 301, 306, 306, 375, 375, 377, 377]}, "dispersion_cm-1": {"(ζ, 0, 0)": {"ζ = 0": [0, 0, 0, 2, 21, 21, 25, 27, 29, 32, 35, 38, 39, 40, 41, 45, 47, 48, 48, 48, 50, 51, 52, 52, 59, 60, 60, 64, 64, 65, 67, 75, 76, 78, 83, 89, 90, 95, 102, 103, 105, 105, 119, 125, 137, 137, 142, 142, 192, 207, 207, 213, 213, 213, 228, 234, 243, 257, 259, 259, 270, 285, 285, 294, 300, 301, 309, 314, 374, 374, 376, 380], "ζ = 1/2*": [16, 16, 20, 22, 24, 26, 29, 30, 30, 33, 33, 35, 38, 38, 39, 42, 46, 46, 48, 50, 53, 55, 58, 59, 59, 61, 62, 65, 66, 67, 67, 72, 74, 79, 82, 84, 85, 96, 99, 106, 107, 113, 114, 119, 138, 141, 142, 142, 197, 209, 211, 211, 216, 216, 232, 235, 250, 258, 261, 262, 276, 285, 288, 296, 300, 302, 305, 308, 375, 376, 376, 379], "ζ = 1": [17, 17, 25, 25, 27, 27, 29, 29, 30, 30, 33, 33, 36, 36, 40, 40, 40, 40, 47, 47, 53, 53, 59, 59, 60, 60, 64, 64, 65, 65, 68, 68, 78, 78, 86, 86, 89, 89, 106, 106, 115, 115, 116, 116, 138, 138, 140, 140, 202, 202, 209, 209, 223, 223, 234, 234, 256, 256, 265, 265, 284, 284, 290, 290, 301, 301, 306, 306, 375, 375, 377, 377]}, "(ζ, ζ, 0)": {"ζ = 0": [0, 0, 0, 2, 21, 21, 25, 27, 29, 32, 35, 38, 39, 40, 41, 45, 47, 48, 48, 48, 50, 51, 52, 52, 59, 60, 60, 64, 64, 65, 67, 75, 76, 78, 83, 89, 90, 95, 102, 103, 105, 105, 119, 125, 137, 137, 142, 142, 192, 207, 207, 213, 213, 213, 228, 234, 243, 257, 259, 259, 270, 285, 285, 294, 300, 301, 309, 314, 374, 374, 376, 380], "ζ = 1/4*": [8, 13, 14, 23, 25, 25, 28, 30, 31, 35, 35, 36, 38, 41, 41, 43, 44, 46, 49, 50, 51, 53, 55, 56, 58, 60, 62, 62, 63, 67, 68, 73, 74, 78, 83, 85, 87, 95, 102, 105, 106, 109, 114, 119, 140, 140, 142, 142, 197, 208, 210, 212, 213, 215, 230, 234, 248, 259, 259, 260, 273, 284, 288, 297, 298, 300, 307, 310, 373, 375, 377, 381], "ζ = 1/2": [12, 12, 23, 23, 25, 25, 29, 29, 33, 33, 36, 36, 39, 39, 44, 44, 48, 48, 51, 51, 54, 54, 59, 59, 60, 60, 63, 63, 68, 68, 69, 69, 76, 76, 83, 83, 89, 89, 99, 99, 111, 111, 115, 115, 141, 141, 142, 142, 205, 205, 212, 212, 216, 216, 233, 233, 255, 255, 261, 261, 279, 279, 293, 293, 300, 300, 306, 306, 373, 373, 380, 380]}, "(0, 0, ζ)": {"ζ = 0": [0, 0, 0, 2, 21, 21, 25, 27, 27, 32, 35, 38, 39, 40, 40, 47, 47, 47, 48, 48, 48, 51, 52, 52, 59, 60, 60, 64, 64, 67, 67, 70, 76, 78, 83, 90, 90, 95, 102, 102, 105, 105, 119, 127, 137, 137, 142, 142, 192, 207, 207, 213, 213, 213, 213, 235, 243, 257, 259, 259, 283, 285, 285, 300, 300, 301, 309, 314, 374, 374, 376, 376], "ζ = 1/2*": [14, 14, 20, 20, 21, 27, 27, 27, 30, 34, 35, 36, 36, 39, 39, 41, 41, 43, 48, 50, 50, 55, 55, 56, 57, 57, 61, 61, 70, 70, 71, 71, 76, 77, 83, 88, 91, 91, 93, 102, 113, 113, 117, 122, 138, 138, 141, 141, 197, 205, 210, 210, 211, 226, 226, 233, 251, 258, 258, 268, 284, 284, 284, 292, 298, 302, 310, 311, 375, 375, 377, 377], "ζ = 1": [17, 17, 25, 25, 27, 27, 29, 29, 30, 30, 33, 33, 36, 36, 40, 40, 40, 40, 47, 47, 53, 53, 59, 59, 60, 60, 64, 64, 65, 65, 68, 68, 78, 78, 86, 86, 89, 89, 106, 106, 115, 115, 116, 116, 138, 138, 140, 140, 202, 202, 209, 209, 223, 223, 234, 234, 256, 256, 265, 265, 284, 284, 290, 290, 301, 301, 306, 306, 375, 375, 377, 377]}}, "density_of_states": {"bin_width_cm-1": 20, "percent_of_modes": [3, 17, 16, 12, 7, 6, 2, 4, 0, 1, 7, 3, 4, 3, 6, 4, 0, 0, 5, 0]}, "mean_frequency_cm-1": 135, "mean_frequency_by_element_cm-1": {"Ag": 70, "Cu": 135, "S": 234}, "debye_temperature_of_the_mean_frequency_K": 260, "widest_gap_cm-1": 59, "branch_groups": [{"branches": 44, "range_cm-1": [0, 127], "kinetic_energy_percent": {"Ag": 75, "Cu": 16}}, {"branches": 4, "range_cm-1": [137, 143], "kinetic_energy_percent": {"Cu": 75, "Ag": 22}}, {"branches": 8, "range_cm-1": [192, 236], "kinetic_energy_percent": {"S": 88, "Ag": 11}}, {"branches": 12, "range_cm-1": [243, 314], "kinetic_energy_percent": {"S": 90}}, {"branches": 4, "range_cm-1": [373, 381], "kinetic_energy_percent": {"S": 53, "Cu": 47}}], "zero_point_energy_meV_per_atom": 25.2, "vibrational_free_energy_meV_per_atom": {"50 K": 23, "100 K": 14, "200 K": -17, "298 K": -59, "600 K": -230, "1000 K": -516}, "vibrational_entropy_J_per_K_mol_atoms": {"50 K": 11.5, "100 K": 22.1, "200 K": 36.1, "298 K": 45.3, "600 K": 62.2, "1000 K": 74.9}, "isochoric_heat_capacity_J_per_K_mol_atoms": {"50 K": 12.6, "100 K": 17.9, "200 K": 22.3, "298 K": 23.6, "600 K": 24.6, "1000 K": 24.8}, "isochoric_specific_heat_at_298_K_J_per_g_K": 0.314, "mean_on_site_force_constant_N_per_m": {"Ag": 50, "Cu": 114, "S": 119}, "rms_displacement_along_one_axis_at_298_K_Å": null, "rms_displacement_along_one_axis_at_0_K_Å": null, "rms_displacement_by_axis_at_298_K_Å": null}, "structure": {"origin_choice": 2, "cell": {"a": 9.183, "c": 10.935}, "sites": [["Ag", "8c", 0, 0, 0], ["Ag", "16f", 0.1421, 0.0044, 0.5757], ["Cu", "8e", 0, 0.25, 0.4723], ["S", "16f", 0.0145, 0.4847, 0.7776]], "relaxed_in": "r²SCAN", "starting_structure": "a calculated one from the Materials Project"}, "ground_state": {"method": "r²SCAN", "program": "dft", "energy_above_hull_meV_per_atom": 13, "magnetic_order": "none"}, "notes_on_the_results": {"notes": ["The mode of 2 cm⁻¹ at Γ is within the calculation's noise of zero, and so might be imaginary.", "The zone's boundary is listed only where a wave doubles the cell. The softest mode there has 69% of its kinetic energy on Ag, 17% on S and 14% on Cu, and moves the atoms mostly perpendicular to c.", "A mode at Γ or on the zone's boundary is too soft, beside the calculation's noise, to be sure of its frequency or that it's real, so the displacements are unsettled and may be far off, and the sums at 50 to 200 K are less sure than the rest.", "The remaining notes are on the crystal's structure and ground state.", "The crystal's relaxation moved far from the starting structure."]}, "run_times": {"this_property": ["r²SCAN single point (24 atoms, 4×4×4 k-mesh): 40 s on 4 vCPUs (AMD EPYC).", "r²SCAN single point, 89 runs: from 21 s (24 atoms, 4×4×4 k-mesh) to 98 s (48 atoms, 32 k-points) on 16 vCPUs (AMD EPYC), summing to 1.7 h.", "r²SCAN DFPT permittivity and Born charges with their ground state (24 atoms, 4×4×4 k-mesh, further k-points of its own for the field's response): 10 min on 4 vCPUs (Intel Xeon Platinum 8259CL).", "phonopy, phonon spectrum and thermal properties from given force constants (24 atoms): 4 s on 4 vCPUs (AMD EPYC).", "phonopy, phonon density of states from given force constants (24 atoms): 2 s on 4 vCPUs (AMD EPYC).", "phonopy, phonon dispersion from given force constants (24 atoms): 2 s on 4 vCPUs (AMD EPYC).", "Together these used 27 vCPU-hours."]}}